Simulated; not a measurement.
{"formula": "Dy3CuGeSe7", "space_group": "P6_3", "property": "effective masses", "method": {"name": "r²SCAN without spin–orbit coupling or phonons, as the bare bands' conductivity masses, averaged over each edge's carriers at 300 K", "program": "Our DFT code and BoltzTraP2 26.3.1", "known_error": "We have no test with 4f electrons in the core, and in our tests against HSE06 with spin–orbit coupling, r²SCAN's mean masses were 8% off for the electrons of 12 semiconductors and 13% off for the holes of nine, which were mostly too light."}, "notes": ["A carrier's mass is the harmonic mean over directions.", "The distance to the next band is the least at one k-point, among the states within 0.1 eV of the edge.", "Real 4f levels, which are left out, can lie within the gap, and then take the place of a band edge.", "Coordinates of k are in the reciprocal axes of the conventional cell.", "The remaining notes are on the crystal's structure and ground state.", "Dy is calculated as trivalent, with its 4f electrons held in the core, so their moment and levels are left out. Its PAW file is pslibrary's, regenerated with an added f projector that was set by agreement with VASP.", "r²SCAN puts Cu's and Ag's filled d levels too high, so such a compound's gap is typically 0.6 to 1.1 eV too narrow, and can close."], "values": {"electron_mass_mₑ": 0.51, "electron_masses_by_direction_mₑ": {"in the ab plane": 0.69, "along c": 0.33}, "electron_density_of_states_mass_mₑ": 0.81, "effective_density_of_conduction_states_at_300_K_per_cm3": 1.8e+19, "conduction_bottom_at": "near k = (0, 0, 0.34)", "distance_to_the_next_conduction_band_eV": 0.47, "hole_mass_mₑ": 0.91, "hole_masses_by_direction_mₑ": {"in the ab plane": 0.67, "along c": 3.2}, "hole_density_of_states_mass_mₑ": 1.7, "effective_density_of_valence_states_at_300_K_per_cm3": 5.3e+19, "valence_top_at": "near k = (0, 0, 0.34)", "distance_to_the_next_valence_band_eV": 0.0}, "structure": {"cell": {"a": 10.234, "c": 6.168}, "sites": [["Dy", "6c", 0.1411, 0.3574, 0], ["Cu", "2a", 0, 0, 0.4271], ["Ge", "2b", "1/3", "2/3", 0.5832], ["Se", "2b", "1/3", "2/3", 0.2031], ["Se", "6c", 0.0931, 0.5719, 0.746], ["Se", "6c", 0.107, 0.262, 0.4485]], "relaxed_in": "r²SCAN", "starting_structure": "a measured one from the Crystallography Open Database"}, "ground_state": {"method": "r²SCAN", "program": "our DFT code", "energy_above_hull_meV_per_atom": 7, "magnetic_order_without_4f_moments": "none"}, "run_times": {"this_property": ["Our DFT code, r²SCAN single point with band energies, 6 runs (24 atoms, 36 k-points): from 23 s (bands at 16 k-points) to 3.8 min (bands at 320 k-points) on 16 vCPUs (AMD EPYC), summing to 12 min.", "Our DFT code, r²SCAN single point with band energies (24 atoms, 36 k-points, bands at 1 k-point): 44 s on 4 vCPUs (AMD EPYC).", "BoltzTraP2, band interpolation and Boltzmann transport (24 atoms, 6 bands, 364 irreducible k-points): 14 s on 4 vCPUs (AMD EPYC).", "Together these used 3.3 vCPU-hours."]}}